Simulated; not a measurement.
{"formula": "K3WF8", "space_group": "Cmc2_1", "property": "Bader charges", "method": {"name": "r²SCAN+U (U = 3 eV on W), with Bader's analysis of the density", "program": "our DFT code", "known_error": "In our tests on over 100 crystals, our DFT code's and VASP's mean charges of an element differed by 0.01 e in the median, and by about 0.3 e at most, in perchlorates, where our DFT code's match a calculation with all the electrons."}, "notes": ["Sites are numbered by element in the order of the structure's list, and are given only where an element's atoms differ by 0.05 e or more.", "A Bader charge is not an oxidation state: in a salt it's usually smaller, and in an alloy it also counts how the atoms share the space.", "Our own script averages the atoms' charges, and gives any maximum of the density on a bond between two like atoms of a non-metal or metalloid to those atoms.", "The values leave out spin–orbit coupling.", "The remaining notes are on the crystal's structure and ground state.", "The gap in r²SCAN+U may be too narrow, but a U on Mo or W can also open a gap in a crystal that is really a metal.", "The magnetic orders were compared without spin–orbit coupling, which is strong on W, and can change which is lowest.", "r²SCAN+U can choose the wrong magnetic order, or give one to a crystal that really has none.", "A U can give moments to a compound with one d electron that really has none, as it does the metal SrVO₃, and VO₂, whose ions really pair.", "With a U, an order of the d orbitals can distort a crystal far more than it really does."], "caution": "The crystal's structure or ground state is in some doubt; see the notes after the results.", "structure": {"cell": {"a": 8.268, "b": 14.215, "c": 6.233}, "sites": [["K", "4a", 0, 0.1548, 0], ["K", "8b", 0.2285, 0.0769, 0.497], ["W", "4a", 0, 0.3356, 0.5053], ["F", "4a", 0, 0.0002, 0.2399], ["F", "4a", 0, 0.2014, 0.4254], ["F", "4a", 0, 0.3383, 0.1923], ["F", "4a", 0, 0.4423, 0.7031], ["F", "8b", 0.1515, 0.2807, 0.7097], ["F", "8b", 0.2011, 0.3981, 0.4204]], "relaxed_in": "r²SCAN+U (U = 3 eV on W)", "starting_structure": "a guess, made by putting other elements into another crystal's structure, and relaxing or resizing it with learned potentials"}, "values": {"mean_charges_e": {"K": 0.9, "W": 3.18, "F": -0.74}, "charges_of_unlike_sites_e": {"F1": -0.87, "F2": -0.73, "F3": -0.7, "F4": -0.72, "F5": -0.72, "F6": -0.72}, "mean_basin_volumes_Å3": {"K": 18.7, "W": 9.3, "F": 14.7}}, "ground_state": {"method": "r²SCAN+U", "program": "our DFT code", "energy_above_hull_meV_per_atom": 0, "magnetic_order": "ferromagnetic", "kind_of_order_is_decided_in_this_method": false}, "notes_on_the_results": {"notes": ["The remaining notes are on the crystal's structure and ground state.", "The crystal's relaxation began in space group P6_3mc with 24 atoms in the primitive cell, and didn't keep that symmetry.", "The magnetic order is undecided, since the lowest states are too close to rank with confidence."]}, "run_times": {"this_property": ["Our DFT code, r²SCAN+U single point with Bader charges (24 atoms, 120 k-points, spin-polarised): 72 s on 16 vCPUs (Intel Xeon)."]}}